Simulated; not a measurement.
{"formula": "Cu2Al2Te3Se", "space_group": "C2", "property": "point defect", "of": {"defect": "F on Se's site"}, "method": {"name": "r²SCAN+rVV10 supercell at one k-point, searched from several starting structures in PBEsol, corrected for its size, and set against HSE06's band edges", "program": "VASP 6.6.1, with our DFT code for the band edges and the permittivity, and pydefect 0.10.1 for the correction", "known_error": "Twenty donors' levels were 0.15 eV from measured ones on average, but the seven deeper than 0.1 eV were 0.4 off and the worst 1.4; formation energies were 0.5 eV off for Schottky and Frenkel pairs, nearly all in halides, and a like calculation of neutral oxygen vacancies was 0.8 eV off."}, "notes": ["Charges from +1 to −1 were calculated, in a supercell of 48 atoms whose images lie 11.0 Å apart. There, at one mean-value k-point, away from Γ, VASP relaxed eleven defect structures with PBEsol, and then, with r²SCAN+rVV10, the best at each charge that the defect held. A relaxation stops, often at its first step in the second functional, once it is predicted to gain under 4 meV more in the first or 8 meV in the second, and that gain is counted. One that runs out of steps may have up to 50 meV left. The size correction (after Kumagai and Oba) uses a static permittivity of 9.7 to 10.1 by axis.", "F₂ is taken as no richer than at 1000 K and 1 bar, and all else is at 0 K.", "Only the nearest neighbours are listed, so longer bonds may be left out.", "The remaining notes are on the crystal's structure and ground state.", "r²SCAN+rVV10 puts Cu's and Ag's filled d levels too high, so such a compound's gap is typically 0.6 to 1.1 eV too narrow, and can close."], "structure": {"cell": {"a": 13.076, "b": 5.901, "c": 5.909, "beta": 116.39}, "sites": [["Cu", "4c", 0.1195, 0, 0.8569], ["Al", "4c", 0.1204, 0.474, 0.3827], ["Te", "2a", 0, 0.7421, 0], ["Te", "4c", 0.2498, 0.7359, 0.7594], ["Se", "2b", 0, 0.236, 0.5]], "relaxed_in": "r²SCAN+rVV10", "starting_structure": "a calculated one from the Open Quantum Materials Database"}, "values": {"host_band_gap_eV": 2.05, "stable_charges": [1, -1], "transition_levels": [{"charges": "+1/-1", "above_valence_band_eV": 1.23, "below_conduction_band_eV": 0.82}], "formation_energy_with_fermi_level_at_valence_band_top_eV": {"+1": 1.67, "-1": 4.13}, "formation_energy_with_fermi_level_in_mid_gap_eV": 2.69, "growth_for_these_energies": {"favours_the_defect": "most", "chemical_potentials_from_elements_at_0_K_eV": {"F": -4.84, "Se": -0.92}, "in_equilibrium_with": ["the phases into which the crystal would decompose, in its place", "elemental Cu", "solid CuAlSe₂ from the Materials Project", "solid AlF₃ from the Materials Project", "solid CuAl₅Se₈ (structure by analogy)"]}}, "ground_state": {"method": "r²SCAN+rVV10", "program": "our DFT code", "energy_above_hull_meV_per_atom": 13, "magnetic_order": "none"}, "notes_on_the_results": {"notes": ["Aligned by the mean electrostatic potential, HSE06's valence-band top lies 0.53 eV below r²SCAN+rVV10's, and its conduction-band bottom 0.10 eV above r²SCAN+rVV10's, whose gap is 1.42 eV with the supercell's settings. These values leave out spin–orbit coupling, which narrows the ground state's gap by 0.10 eV. Unless it is said below, a deep level stays put while those edges move, so its depth changes by that edge's shift.", "The level (+1/−1) takes more than one electron at once (negative U), and there the charge 0 lies 0.19 eV higher with its electron self-trapped (and its self-interaction taken out).", "At a charge of +1, it has 2 Al at 1.86 Å, where Se had 2 Cu at 2.43 Å and 2 Al at 2.43 Å (of which 2 Cu are now 3.83 to 3.88 Å away), and lies 1.0 Å off the site, and 2 Cu atoms have moved 0.7 to 0.8 Å away from the defect's site. At a charge of −1, it has 1 Al at 1.72 Å and 1 Cu at 2.57 Å, where Se had 2 Cu at 2.43 Å and 2 Al at 2.43 Å (of which 1 Cu is now 2.81 Å away and 1 Al is now 3.21 Å away), and lies 1.1 Å off the site, and one Al atom has moved 0.9 Å towards the defect's site.", "These energies put the crystal 13 meV per atom above its competing phases of other formulas, which is within the functional's error, so it is taken as level with them, which narrows the chemical potentials' range or fixes them.", "The following capture's numbers are only for information, and aren't settled, since one of its two states is never stable. At a charge of 0 the defect can capture a hole from the valence-band top, which frees 1.41 eV. The atoms then move, by 6.0 amu^½ Å in mass-weighted distance, and give 0.57 eV to phonons, so the emission peaks at 0.85 eV. Of that relaxation, 0.03 eV is the correction for the cell's size, mostly for the ions' polarisation beyond it. The motion and its forces are only those within the cell. By the forces that set off that motion, the phonons' mean energy is 28 meV, and so the Huang–Rhys factor is 20. That makes the band 0.30 eV wide at half its height in the cold, and 0.42 eV at 300 K. The two states' parabolas cross 0.31 eV up, which is the classical barrier to capture without light. Any error in HSE06's gap passes into these energies. This capture is at the level (+1/0), 1.41 eV above the valence-band top and 0.63 eV below the conduction-band bottom. That isn't among the levels above, since the state at a charge of 0 misses being stable by 0.19 eV where it comes nearest. In that state the electron traps itself. 24% of its orbital is on one Al, with 22% in all on two Te and 8% on one Cu, up to 4.6 Å away. The Al's bond to F, of 1.86 Å, lengthens by 0.18 Å, and its 3 bonds to Te, of 2.59 to 2.64 Å, lengthen by between 0.10 and 0.13 Å. The Al moves 0.37 Å relative to those neighbours.", "With the Fermi level at the valence-band top, the formation energy is 3.09 eV at a charge of 0. By these runs that charge is never stable."]}, "run_times": {"this_property": ["Our DFT code, r²SCAN single point, 2 runs (8 atoms): 12 s (48 k-points) and 21 s (200 k-points) on 4 vCPUs (AMD EPYC).", "Our DFT code, r²SCAN single point with band energies, 3 runs (8 atoms): from 11 s (48 k-points, bands at 20 k-points) to 24 s (48 k-points, bands at 106 k-points) on 4 vCPUs (AMD EPYC), summing to 57 s.", "Our DFT code, HSE06 single point with band energies (8 atoms, 75 k-points, bands at 3 k-points): 2.0 min on 16 vCPUs (AMD EPYC).", "Our DFT code, r²SCAN DFPT Γ-point phonons, permittivity and Born charges with their ground state (8 atoms, 128 k-points, further k-points of its own for the field's response): 1.7 min on 16 vCPUs (AMD EPYC).", "pydefect, finite-size charge corrections, 13 runs: 2 to 3 s each on 4 vCPUs (AMD EPYC), summing to 36 s.", "Its runs, timed or not, include those on the perfect crystal, and any on an element, but not those behind its hull of competing phases."]}}